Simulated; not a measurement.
{"material": "amorphous Ge₂₈S₅₂Se₂₀", "family": "infrared chalcogenide glasses", "design": {"base": "S", "second": "Ge", "second_percent": 28, "third": "Se", "third_percent": 20, "fourth": null, "fourth_percent": 0}, "nominal_atomic_percent": {"Ge": 28.0, "S": 52.0, "Se": 20.0}, "method": "One cell of this glass, which learned potentials quenched from the melt and DFT then relaxed. One cell's values scatter about the glass's. The melts were cooled under a load, which was chosen to bring six trial glasses near their measured densities. So fast a quench leaves more disorder than a real glass has, and the composition may really crystallise or unmix. VASP then calculated the cells in r²SCAN+rVV10 at one k-point, without spin. A cell counts as relaxed if no force is over 0.15 eV/Å. A learned potential proposes how the ions follow a strain or a field, and directions in which it slides are pinned. That can leave one cell's modulus a fifth too high. The moduli are Voigt's averages, an upper bound. Neighbours are counted within 0.4 Å of the sum of their covalent radii but not across four-membered rings, and their means are over the atoms. The mean bond length averages each kind of bond's median. The formation energy is from the elements' crystals and molecules, whose runs had their own cutoff and k-meshes, with no correction. The electrons' responses are plain r²SCAN's. The spectrum is of independent electrons on a finer mesh, with the empty bands raised by HSE06's shift. Tauc's line is fitted where α is 100,000 to 400,000 per cm. The index is at 1550 nm, from that spectrum alone. The index leaves out the defects' absorption, below the Tauc gap or under 0.25 eV in r²SCAN. A nearly gapless cell's index can be a fifth from the others'.", "check_against_measurements": {"summary": "Against measurements on chalcogenide films and glasses, this method's mean error, and its root-mean-square error in a change, were: density 3% low and 4% (32 cases, and 1 with no value); Young's modulus 14% low and 20% (32 cases); index 7% high and 11% (18 cases); dielectric constant κ 4% high and 24% (8 cases, and 2 with no value); Tauc gap 22% low and 29% (27 cases). Over amorphous materials of all sorts, they were 1% high and 2% for 50 bond lengths, and 1% high and 13% for 53 coordination numbers. Between like materials the Tauc gap did no better than predicting no change. There were too few cases to judge dielectric constant κ. No formation energy or thermal conductivity was compared.", "properties": {"density": {"bar": "met", "least_change_taken_as_resolved": "10%"}, "Young's modulus": {"bar": "missed, with an error in a change of 20%, against a bar of 13% and 44% for predicting no change", "least_change_taken_as_resolved": "22%"}, "refractive index": {"bar": "missed, with an error in a change of 11%, against a bar of 3.5% and 22% for predicting no change", "least_change_taken_as_resolved": "13%"}, "mean bond length": {"bar": "missed, with an error in a change of 2.7% among films, against a bar of 2% and 22% for predicting no change", "least_change_taken_as_resolved": "4%"}, "mean coordination number": {"bar": "missed, with an error in a change of 13% (15% among films), against a bar of 10% and 69% for predicting no change", "least_change_taken_as_resolved": "17%"}}, "failed": {"Tauc gap, between like materials": "an error in a change of 29%, against a bar of 9% and 24% for predicting no change"}}, "atoms_in_the_cell": {"Ge": 28, "S": 52, "Se": 20}, "density_g_per_cm3": 3.109, "youngs_modulus_gpa": 17.566, "mean_coordination": 2.56, "mean_bond_length_angstrom": 2.257, "formation_energy_ev_per_atom": -0.216, "static_dielectric_constant": 7.121, "refractive_index": 2.2, "tauc_gap_ev": 2.092, "bulk_modulus_gpa": 13.395, "shear_modulus_gpa": 6.854, "electronic_dielectric_constant": 4.906, "hse06_gap_between_levels_at_gamma_ev": 1.827, "failures": [], "structure_from_the_learned_potential": {"cubic_cell_side_angstrom": 14.09, "positions_angstrom": {"Ge": [[2.116, 3.923, 13.118], [9.802, 11.968, 13.484], [5.3, 2.206, 12.363], [3.436, 6.182, 5.278], [14.058, 2.913, 10.695], [6.841, 2.334, 1.806], [9.374, 1.32, 13.042], [0.404, 10.79, 7.378], [8.45, 3.317, 4.579], [6.364, 0.806, 4.838], [1.727, 13.973, 6.999], [1.212, 12.265, 1.997], [5.517, 8.046, 9.647], [10.919, 11.023, 7.257], [9.677, 12.797, 10.092], [0.107, 5.307, 5.227], [2.062, 9.13, 9.897], [13.064, 1.926, 8.063], [7.776, 10.302, 11.408], [4.065, 10.718, 1.311], [1.58, 12.489, 10.035], [10.758, 5.934, 5.021], [11.963, 2.811, 4.775], [1.996, 5.638, 2.194], [9.172, 8.706, 5.573], [4.263, 0.043, 0.875], [5.523, 8.133, 6.109], [1.22, 10.941, 12.974]], "S": [[1.854, 5.444, 6.611], [4.625, 2.045, 1.801], [1.51, 2.055, 12.075], [4.364, 4.152, 13.048], [9.635, 5.394, 11.362], [12.532, 1.382, 10.186], [1.251, 3.815, 1.086], [8.741, 9.396, 1.162], [2.335, 0.272, 9.127], [10.941, 2.883, 13.444], [5.862, 9.216, 11.507], [13.965, 11.075, 0.642], [0.588, 3.381, 8.596], [12.517, 6.087, 6.445], [3.439, 10.79, 13.288], [10.003, 13.922, 0.465], [7.634, 4.222, 2.492], [7.638, 11.821, 13.032], [5.327, 8.914, 1.707], [11.262, 4.475, 3.433], [0.393, 6.608, 3.42], [13.633, 0.252, 6.721], [0.003, 13.11, 3.637], [5.85, 9.404, 7.914], [7.342, 2.469, 13.6], [8.597, 7.995, 13.64], [10.756, 13.086, 8.161], [10.475, 10.379, 0.887], [10.647, 7.962, 4.087], [1.21, 5.543, 11.838], [0.088, 3.119, 4.803], [4.604, 0.154, 12.72], [2.048, 14.086, 1.007], [9.278, 10.907, 5.786], [3.728, 4.983, 3.418], [9.444, 8.883, 12.034], [9.459, 7.79, 7.629], [8.795, 5.338, 5.835], [2.392, 7.321, 0.741], [2.141, 11.848, 6.433], [3.24, 11.016, 9.904], [6.21, 2.911, 5.359], [0.94, 12.962, 12.077], [1.009, 8.735, 7.968], [3.423, 7.351, 10.032], [5.469, 12.436, 1.661], [8.006, 11.423, 9.511], [13.753, 11.817, 9.183], [13.238, 0.567, 2.505], [5.301, 5.945, 6.505], [2.554, 10.8, 2.933], [13.401, 4.751, 11.795]], "Se": [[7.745, 0.45, 2.885], [12.765, 10.761, 5.804], [7.735, 13.678, 6.397], [7.116, 8.521, 4.439], [7.79, 1.218, 8.016], [11.255, 11.953, 11.615], [10.853, 9.147, 8.743], [11.089, 2.731, 7.01], [8.854, 0.873, 10.769], [4.532, 7.398, 0.322], [3.449, 8.527, 5.058], [10.057, 4.908, 13.44], [4.278, 13.761, 4.577], [5.243, 2.659, 10.03], [6.671, 5.943, 9.408], [5.601, 0.7, 8.857], [2.914, 1.317, 5.545], [0.482, 9.09, 11.701], [11.339, 0.857, 3.529], [7.352, 5.395, 11.545]]}}, "structure_relaxed_by_dft": {"cubic_cell_side_angstrom": 14.128, "positions_angstrom": {"Ge": [[2.13, 3.93, 13.132], [9.789, 12.017, 13.503], [5.31, 2.201, 12.38], [3.452, 6.195, 5.287], [14.103, 2.882, 10.716], [6.863, 2.36, 1.8], [9.386, 1.352, 13.042], [0.424, 10.834, 7.425], [8.473, 3.337, 4.585], [6.366, 0.8, 4.838], [1.748, 14.006, 7.04], [1.254, 12.321, 2.024], [5.532, 8.065, 9.672], [10.951, 11.043, 7.267], [9.678, 12.84, 10.077], [0.11, 5.3, 5.251], [2.096, 9.184, 9.955], [13.1, 1.897, 8.087], [7.793, 10.352, 11.411], [4.112, 10.778, 1.315], [1.569, 12.529, 10.094], [10.791, 5.918, 5.076], [12.02, 2.791, 4.791], [2.015, 5.59, 2.203], [9.209, 8.712, 5.583], [4.296, 0.062, 0.862], [5.538, 8.162, 6.134], [1.248, 10.991, 13.041]], "S": [[1.87, 5.451, 6.623], [4.641, 2.076, 1.777], [1.554, 2.052, 12.086], [4.38, 4.168, 13.051], [9.677, 5.526, 11.387], [12.595, 1.321, 10.213], [1.287, 3.77, 1.08], [8.723, 9.488, 1.152], [2.31, 0.28, 9.188], [10.919, 2.946, 13.468], [5.887, 9.233, 11.539], [14.035, 11.117, 0.679], [0.583, 3.363, 8.611], [12.566, 6.112, 6.477], [3.48, 10.885, 13.331], [10.074, 13.99, 0.405], [7.612, 4.263, 2.499], [7.623, 11.873, 13.05], [5.313, 8.913, 1.702], [11.295, 4.465, 3.472], [0.403, 6.571, 3.422], [13.689, 0.236, 6.731], [0.08, 13.19, 3.686], [5.861, 9.437, 7.934], [7.353, 2.428, 13.622], [8.568, 8.082, 13.678], [10.812, 13.114, 8.166], [10.462, 10.438, 0.895], [10.654, 7.92, 4.08], [1.185, 5.538, 11.855], [0.105, 3.098, 4.862], [4.583, 0.155, 12.742], [2.07, 14.124, 0.989], [9.346, 10.919, 5.746], [3.764, 4.976, 3.432], [9.451, 8.933, 12.079], [9.503, 7.813, 7.632], [8.833, 5.328, 5.911], [2.372, 7.259, 0.707], [2.176, 11.883, 6.474], [3.262, 11.078, 9.958], [6.231, 2.895, 5.415], [0.921, 12.996, 12.138], [1.045, 8.778, 8.02], [3.433, 7.386, 10.095], [5.512, 12.506, 1.682], [7.976, 11.5, 9.511], [13.784, 11.849, 9.231], [13.361, 0.606, 2.55], [5.309, 5.971, 6.536], [2.602, 10.838, 2.946], [13.43, 4.729, 11.803]], "Se": [[7.787, 0.487, 2.902], [12.822, 10.775, 5.846], [7.635, 13.607, 6.414], [7.136, 8.539, 4.459], [7.763, 1.081, 8.052], [11.227, 11.957, 11.613], [10.845, 9.216, 8.785], [11.125, 2.695, 7.022], [8.872, 0.885, 10.765], [4.499, 7.46, 0.267], [3.471, 8.541, 5.043], [10.059, 4.991, 13.457], [4.24, 13.872, 4.511], [5.252, 2.63, 10.038], [6.598, 5.905, 9.47], [5.574, 0.636, 8.937], [2.969, 1.356, 5.654], [0.516, 9.144, 11.763], [11.408, 0.882, 3.48], [7.393, 5.449, 11.589]]}}, "run_times": ["melt and quench on a learned NEP in LAMMPS, and an anneal on PET-MAD-S 1.6, 6 runs (100 atoms): 1,096 to 1,545 s each on 4 vCPUs (AMD EPYC).", "r²SCAN+rVV10 relaxation in VASP, 6 runs (100 atoms): 258 to 1,196 s each on 16 vCPUs (AMD EPYC, Intel Xeon).", "r²SCAN response to a field in VASP, 4 runs (100 atoms): 1,238 to 3,113 s each on 16 vCPUs (AMD EPYC, Intel Xeon).", "r²SCAN+rVV10 force constants in VASP, 4 runs (100 atoms): 460 to 1,456 s each on 16 vCPUs (AMD EPYC, Intel Xeon).", "r²SCAN+rVV10 elastic constants in VASP, 6 runs (100 atoms): 775 to 1,374 s each on 16 vCPUs (AMD EPYC, Intel Xeon).", "HSE06 levels in VASP, 4 runs (100 atoms): 206 to 233 s each on 16 vCPUs (AMD EPYC, Intel Xeon).", "r²SCAN optical spectrum in VASP, 4 runs (100 atoms): 501 to 783 s each on 16 vCPUs (AMD EPYC, Intel Xeon)."]}